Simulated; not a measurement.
{"formula": "Ti4Pt5Al", "space_group": "P4/mmm", "property": "relaxed structure and formation energy", "method": {"name": "r²SCAN", "program": "our DFT code", "known_error": "On alloys and other crystals with few anions or none in our tests, it missed measured formation enthalpies by 0.05 eV per atom and volumes by 1.5% on average. Its competing phases and elements may have used any of our builds. Put on one zero, their energies agreed within 0.13 meV per atom in nine of ten, but about one magnetic run in fifty ended in another state."}, "notes": ["A learned potential took the relaxation's first steps, and DFT finished it. No distortion of lower symmetry was looked for, except any that an order of spins or orbitals brings, so the crystal may be unstable against one.", "The values with spin–orbit coupling rest on a further run, with no atom moved and the spins started along c. All the others leave it out. In our tests on six compounds, our DFT code and VASP differed by 0.01 eV per atom on average in the coupling's effect on the formation energy.", "The hull is built from a list of measured and predicted phases of these elements, in the same method. Most of those were relaxed by a learned potential and then loosely by DFT, which in a few left the potential's cell as it was.", "In our tests the cohesive energies of 22 transition metals missed by 0.4 eV per atom on average, and a compound carries its elements' errors in proportion.", "The states at the Fermi level are averaged over about 0.1 eV.", "A label such as Ti1 counts that element's sites, in the structure's order.", "The formation energy is relative to ω-Ti (lower in r²SCAN than its usual form), fcc Pt and fcc Al.", "Our list of phases has no other structure of this formula, so none was compared."], "caution": "Some of these results are doubtful; see the notes after them.", "structure": {"cell": {"a": 3.344, "c": 13.89}, "sites": [["Ti", "2g", 0, 0, 0.1003], ["Ti", "2g", 0, 0, 0.2978], ["Pt", "1c", 0.5, 0.5, 0], ["Pt", "2h", 0.5, 0.5, 0.2004], ["Pt", "2h", 0.5, 0.5, 0.4008], ["Al", "1b", 0, 0, 0.5]], "relaxed_in": "r²SCAN", "before_relaxation": {"source": "a calculated one from the Alexandria database", "space_group": "P4/mmm", "cell": {"a": 3.363, "c": 13.915}, "sites": [["Ti", "2g", 0, 0, 0.0981], ["Ti", "2g", 0, 0, 0.2981], ["Pt", "1c", 0.5, 0.5, 0], ["Pt", "2h", 0.5, 0.5, 0.2004], ["Pt", "2h", 0.5, 0.5, 0.4004], ["Al", "1b", 0, 0, 0.5]]}}, "values": {"formation_energy_eV_per_atom": -0.919, "energy_above_hull_meV_per_atom": 107, "cohesive_energy_eV_per_atom": 5.99, "band_gap_eV": 0.0, "states_at_fermi_level_per_eV_per_atom": 0.7, "unenhanced_sommerfeld_coefficient_mJ_per_K2_per_mol_of_atoms": 1.66, "density_g_per_cm3": 12.77, "volume_Å3_per_atom": 15.53, "magnetic_order": "antiferromagnetic", "kind_of_order_is_decided_in_this_method": true, "net_moment_μB_per_formula_unit": 0.0, "formation_energy_with_spin_orbit_eV_per_atom": -0.905, "band_gap_with_spin_orbit_eV": 0.0, "states_at_fermi_level_with_spin_orbit_per_eV_per_atom": 0.75, "dimensions_of_bonding": 3, "is_polar": false, "nearest_neighbours_Å": {"Ti–Pt": 2.72, "Pt–Al": 2.74, "Ti–Ti": 2.74}, "neighbours": {"Ti1": "6 Ti (1 at 2.74, 1 at 2.79 and 4 at 3.34 Å) and 8 Pt at 2.74 Å", "Ti2": "8 Pt (4 at 2.72 and 4 at 2.76 Å), 5 Ti (1 at 2.74 and 4 at 3.34 Å) and 1 Al at 2.81 Å", "Pt1": "8 Ti at 2.74 Å and 2 Pt at 2.78 Å", "Pt2": "8 Ti (4 at 2.72 and 4 at 2.74 Å) and 2 Pt at 2.78 Å", "Pt3": "4 Al at 2.74 Å, 2 Pt at 2.76 and 2.78 Å and 4 Ti at 2.76 Å", "Al": "8 Pt at 2.74 Å and 2 Ti at 2.81 Å"}, "shortest_distances_of_other_pairs_Å": {"Al–Al": 3.34}, "lowest_mixture_of_other_formulas": [{"formula": "TiPt", "space_group": "P2_1/m", "share_of_atoms": 0.8, "formation_energy_eV_per_atom": -1.005, "structure_is_by_analogy": true}, {"formula": "PtAl", "space_group": "P2_13", "share_of_atoms": 0.2, "formation_energy_eV_per_atom": -1.11, "structure_is_from": "the Materials Project"}], "energy_above_that_mixture_meV_per_atom": 107}, "notes_on_the_results": {"notes": ["DFT often gives a metal weak moments that the real one lacks, so this one's may not be real."]}, "run_times": {"relaxation_and_ground_state": ["The learned potential PET-MAD, first guess at the structure, which DFT may not use (10 atoms): 10 s on 4 vCPUs (Intel Xeon).", "Our DFT code, r²SCAN single point, 9 runs (10 atoms): from 15 s (256 k-points, light settings) to 89 s (576 k-points, spin-polarised) on 4 vCPUs (Intel Xeon), summing to 5.9 min.", "Our DFT code, r²SCAN single point, 19 runs (20 atoms, 128 k-points, spin-polarised, light settings): 7 to 31 s each on 16 vCPUs, summing to 6.0 min.", "Our DFT code, r²SCAN relaxation, 3 runs (10 atoms, spin-polarised): from 15 s (256 k-points, 5 steps) to 66 s (576 k-points, 5 steps) on 16 vCPUs, summing to 2.3 min.", "Our DFT code, r²SCAN single point (10 atoms, 256 k-points, spin-polarised, light settings): 5.4 min on 4 vCPUs (Intel Xeon).", "Our DFT code, r²SCAN single point (20 atoms, 128 k-points, spin-polarised, light settings): 46 s on 16 vCPUs (AMD EPYC).", "Our DFT code, r²SCAN single point with band energies (10 atoms, 576 k-points, bands at 162 k-points, spin-polarised): 26 s on 16 vCPUs (AMD EPYC).", "Our DFT code, r²SCAN single point with density of states (10 atoms, 144 k-points, 1,152-point k-mesh for the density of states, spin-polarised): 17 s on 16 vCPUs (AMD EPYC).", "Our DFT code, r²SCAN+SOC single point with density of states (10 atoms, 144 k-points, 1,152-point k-mesh for the density of states): 26 s on 16 vCPUs (AMD EPYC).", "Together these used 3.5 vCPU-hours."]}}